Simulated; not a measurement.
{"formula": "Li6NBr3", "space_group": "Ibca", "property": "point defect", "of": {"defect": "Pm on Li's site", "site": ["Li", "16f", 0.1839, 0.1442, 0.6934]}, "method": {"name": "HSE06 supercell at one k-point, with the atoms held where r²SCAN left them after a search in PBEsol, and corrected for its size, with the 4f electrons of Pm held in the core, as many as Pm³⁺ has", "program": "VASP 6.6.1, with our DFT code for the band gap and the permittivities, and pydefect 0.10.1 for the correction", "known_error": "This sort of defect wasn't checked systematically, but donors' levels deeper than 0.1 eV were 0.3 eV from measured ones on average, and anion vacancies' 0.5 eV; any level at which the 4f shell of Pm gains or loses an electron is missing, and so is any charge that needs one."}, "notes": ["The 4f electrons of Pm are held in the core, so any band edge, level or trapping that they would bring is left out.", "Each charge's spin was chosen at a k-point that splits degenerate levels, and in PBEsol unless another came close there, so a higher one may be the true one. Only the nearest neighbours are listed, so longer bonds may be left out.", "The remaining notes are on the crystal's structure and ground state.", "The gap in r²SCAN is typically 20 to 30% too narrow, by our tests."], "caution": "Some of these results are doubtful; see the notes after them.", "structure": {"cell": {"a": 11.409, "b": 11.508, "c": 22.569}, "sites": [["Li", "16f", 0.0649, 0.1058, 0.0578], ["Li", "16f", 0.1066, 0.1114, 0.4646], ["Li", "16f", 0.1123, 0.0667, 0.9465], ["Li", "16f", 0.1358, 0.142, 0.2191], ["Li", "16f", 0.1462, 0.1792, 0.8067], ["Li", "16f", 0.1839, 0.1442, 0.6934], ["N", "8a", 0, 0, 0], ["N", "8b", 0.25, 0.25, 0.25], ["Br", "8c", 0.4713, 0, 0.25], ["Br", "8d", 0.25, 0.2306, 0], ["Br", "8e", 0, 0.25, 0.1368], ["Br", "8e", 0, 0.25, 0.3857], ["Br", "16f", 0.231, 0.0102, 0.127]], "relaxed_in": "r²SCAN", "starting_structure": "a calculated one from the Materials Project"}, "values": {"host_band_gap_eV": 3.49, "stable_charges": [2, 1, 0, -1], "transition_levels": [{"charges": "+2/+1", "above_valence_band_eV": 2.25, "below_conduction_band_eV": 1.23}, {"charges": "+1/0", "above_valence_band_eV": 3.02, "below_conduction_band_eV": 0.47}, {"charges": "0/-1", "above_valence_band_eV": 3.4, "below_conduction_band_eV": 0.09}]}, "ground_state": {"method": "r²SCAN", "program": "our DFT code", "energy_above_hull_meV_per_atom": 8, "magnetic_order": "none"}, "notes_on_the_results": {"notes": ["Charges from +2 to −2 were calculated, in a supercell of 80 atoms whose images lie 11.4 Å apart. There, at one mean-value k-point, away from Γ, VASP relaxed 20 defect structures with PBEsol, and then, with r²SCAN, the best at each charge that the defect held. A relaxation stops, often at its first step in the second functional, once it is predicted to gain under 4 meV more in the first or 8 meV in the second, and that gain is counted. One that runs out of steps may have up to 50 meV left. The size correction (after Kumagai and Oba) uses a static permittivity of 8.0 to 8.2 by axis. Of three sites it is on the one that is lowest at a charge of +2, by 0.22 and 0.27 eV in PBEsol. Its other charges were started only there, and on another site its levels may differ. Of the six sites that Li has, only three were calculated.", "VASP then ran HSE06 on four of the defect's structures and on the perfect cell, with the atoms held. Those are the states that were stable in r²SCAN or might become so, and the hybrid hasn't tested any other charge. The valence-band top is the perfect cell's highest level, moved by r²SCAN's step from its k-point to the true top, and the gap of 3.5 eV is HSE06's by our DFT code.", "As the Fermi level rises through the gap, the defect's charge goes from +2 to +1, then 0, then −1. (+2/+1) lies 2.25 eV above the valence-band top and 1.23 eV below the conduction-band bottom. (+1/0) lies 3.02 eV above the valence-band top and 0.47 eV below the conduction-band bottom. (0/−1) lies 3.40 eV above the valence-band top and 0.09 eV below the conduction-band bottom.", "Counting from the valence-band top, the study from r²SCAN's energies, in the same gap, has (+2/+1) at 2.25 eV; (+1/0) at 3.07 eV; (0/−1) at 3.47 eV.", "At a charge of +2, it has 1 N at 2.14 Å and 2 Br at 2.90 to 2.96 Å, where Li had 1 N at 1.92 Å and 3 Br at 2.52 to 2.74 Å (of which 1 Br is now 3.23 Å away), and lies 1.0 Å off the site, and one Li atom has moved 1.1 Å away from the defect's site. At a charge of +1, with one unpaired electron and 73% of the atoms' spin on one Pm, it has 1 N at 2.15 Å and 2 Br at 2.99 to 3.03 Å, where Li had 1 N at 1.92 Å and 3 Br at 2.52 to 2.74 Å (of which 1 Br is now 3.15 Å away), and lies 0.8 Å off the site, and one Li atom has moved 1.5 Å off its site. At a charge of 0, with two unpaired electrons and 65% of the atoms' spin on one Pm, it has 1 N at 2.17 Å and 3 Br at 3.00 to 3.08 Å, where Li had 1 N at 1.92 Å and 3 Br at 2.52 to 2.74 Å, and lies 0.3 Å off the site, and one Li atom has moved 1.2 Å away from the defect's site. At a charge of −1, with one unpaired electron and 65% of the atoms' spin on one Pm, it has 1 N at 2.17 Å and 2 Br at 3.06 Å, where Li had 1 N at 1.92 Å and 3 Br at 2.52 to 2.74 Å (of which 1 Br is now 3.20 Å away), and lies 0.4 Å off the site, and one Li atom has moved 1.3 Å away from the defect's site.", "The level (0/−1) lies so near the conduction-band bottom that the charge −1 may not be stable. HSE06 often makes so wide a gap too narrow, by a few tenths of an eV or, in the widest, by over 2 eV, so levels may lie further from one edge or both than is given, and one just inside the true gap may be missed."]}, "run_times": {"this_property": ["Our DFT code, r²SCAN single point (80 atoms, 9 k-points): 12 s on 16 vCPUs (AMD EPYC).", "Our DFT code, HSE06 single point (80 atoms, 4 k-points): 5.3 min on 32 vCPUs (AMD EPYC).", "Our DFT code, r²SCAN single point with band energies (80 atoms, 16 k-points, bands at 4 k-points): 20 s on 16 vCPUs (AMD EPYC).", "Our DFT code, r²SCAN DFPT Γ-point phonons, permittivity and Born charges with their ground state (80 atoms, 16 k-points, further k-points of its own for the field's response): 9.6 min on 16 vCPUs (AMD EPYC).", "pydefect, finite-size charge corrections, 22 runs: 2 to 4 s each on 4 vCPUs, summing to 58 s.", "Its runs, timed or not, include those on the perfect crystal, and the semilocal search for the defect's structures."]}}